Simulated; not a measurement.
{"title": "On GaN(0001), with three Cl for every four top Ga atoms, one Ga atom takes 2 hfac in exchange for the surface's halide", "sort": "ligand exchange", "process": "A model of a step in thermal atomic layer etching. Materials and reagents are varied systematically, so this pair needn't be a known or workable etch.", "surface": "GaN(0001), with three Cl for every four top Ga atoms. The reacting atom is one of the top Ga atoms, chosen for its bonds to Cl. It starts with 3 N and 2 Cl as neighbours, of which no Cl is terminal.", "notation": "Each energy is that of its equation's right side less the left, so it's negative where energy is released. What isn't in square brackets is a gas. hfac is hexafluoroacetylacetonate.", "series": [{"series": "On chlorides, heavier halides and chlorinated surfaces, a metal atom takes 2 hfac in exchange for the surface's halide", "what_changes": "the surface", "here": "GaN(0001), with three Cl for every four top Ga atoms"}, {"series": "On GaN(0001), with three Cl for every four top Ga atoms, one Ga atom takes 2 of an anionic ligand in exchange for the surface's halide", "what_changes": "the ligand", "here": "hfac"}, {"series": "On GaN(0001), with three Cl for every four top Ga atoms, one Ga atom takes one hfac after another", "what_changes": "their number", "here": 2}], "method": {"slab": "The slab was cut from the bulk crystal, with 4 bilayers, and H on three in four of the back's N atoms, which fills its bands. The lowest 2 bilayers and those H are held. For this record DFT relaxed all but the 57 held atoms of the slab's 114 (Ga₄₈N₄₈H₉Cl₉), in a periodic cell of 11.01 by 11.01 Å at 120° (1.05 nm²) that is 32.5 Å high.", "dft": "Plane-wave PAW DFT in our DFT code, with a cutoff of 570 eV (around which the plane waves fade out), a 2×2 mesh of k-points shifted from Γ by 0.5 and 0.5 of a step, Gaussian smearing of 0.02 eV and a dipole correction. Each gas is one molecule in a box, at the same cutoff. Structures were converged on r²SCAN+rVV10's own forces, to 0.03 eV/Å unless a doubt says otherwise, by our optimiser, in which a learned potential only chooses the next point. Each energy is then a single point with a search for lower electronic states, magnetic ones included. The values in HSE06-D3(BJ), rev-vdW-DF2, RPBE and ωB97M-V are such single points on r²SCAN+rVV10's structures, and not those methods' own minima or saddles. RPBE has no dispersion term, so can put a state that dispersion binds, as it does a large adsorbed molecule, far too high.", "search": "Each changed surface was searched with the potential PET-MAD-S 1.6, learned from r²SCAN without spin, with D3(BJ) added, in 144 to 480 relaxations from random starts, short hot dynamics, ligands placed anew and hops of anions. Only forms in which every ligand is whole and bonded to the reacting atom, and no other metal atom has moved by over 1.6 Å, were counted. Those counts include a deeper search, from new starts and with more moves of anions, for the surface with 2 hfac on its Ga atom and 2 Cl fewer. Molecules' shapes and spins were searched with the learned potential OrbMol-v2. DFT relaxed the lowest one or few of each, and its own lowest is given. A lower form may exist."}, "known_errors": ["This sort missed our check against the temperatures at which chlorosilanes and TiCl₄ begin to etch fluoride powders, which tests only an order. Over 17 cases, the energy of an atom's whole removal from one flat face in r²SCAN+rVV10 put 28 of 38 like pairs (74%) in the measured order, where the mark was 75% and chance gives 50%. Those cases rest on seven slabs, and no other ligand or sort of surface was tested.", "A search with twice the effort and another seed led DFT to a form of one of the changed surfaces over 0.1 eV lower in 11 of 46 repeated cases (by up to 1.33 eV). Those repeats were made without any deeper search. On halides, slabs with 1.5 to 2.1 times the atoms changed 12 cases' energies by 0.076 eV on average (2.1% of their mean size), and by at most 0.22. VASP, on the same structures and where it found the same total moments, changed 26 cases' energies by 0.035 eV on average (1.3% of their mean size), and by at most 0.18. A finer k-mesh changed 24 cases' energies by 0.007 eV on average (0.2% of their mean size), and by at most 0.08.", "With two or more ligands on the atom, one search alone can miss a far lower form. ", "Molecules and crystals passed our check of the changes between like cases, against measured or tabulated enthalpies, which include the vibrations that these energies lack. r²SCAN+rVV10's mean errors, with their shares of the enthalpies' mean size, were 0.17 eV (5%) for 19 sublimations of halides, 0.10 eV (9%) for 13 gaseous dimers and adducts, 0.31 eV (33%) for 9 gas reactions that each exchange two to four F for Cl (half of it from InF₃ alone) and 0.33 eV (35%) for 4 reactions that form gaseous acetylacetonates. In the first two groups its values mostly lie above the enthalpies. On r²SCAN+rVV10's structures the four shares were 4, 8, 50 and 52% in HSE06-D3(BJ); 11, 10, 39 and 46% in rev-vdW-DF2; 43, 42, 41 and 53% in RPBE; 4, 5, 35 and 24% in ωB97M-V.", "Energies are electronic ones, extrapolated to no smearing, with no zero-point, thermal or entropy terms and no spin–orbit coupling. They hold for this slab and coverage, and the slab's size wasn't varied for this case.", "These are differences between minima. No barrier was calculated, nor any decomposition of the ligands, and each gas is the one written molecule, though some would condense or form larger ones."], "doubts": ["The slab is undoped, so the field of the crystal's spontaneous polarisation isn't screened by carriers.", "Some of these results are doubtful; see the notes after them."], "values": [{"quantity": "energy to take up the last ligand from its acid", "definition": "[the surface with 1 hfac on its Ga atom and 1 Cl fewer] + Hhfac → [the surface with 2 hfac on its Ga atom and 2 Cl fewer] + HCl", "eV": {"r²SCAN+rVV10": 2.87, "HSE06-D3(BJ)": 3.26, "rev-vdW-DF2": 2.69, "RPBE": 1.89, "ωB97M-V": 3.17}, "agreement": "The 4 methods with dispersion agree on the sign, and span 0.57 eV, or 20% of r²SCAN+rVV10's value. RPBE, without dispersion, has the same sign as r²SCAN+rVV10."}], "notes": ["With 1 hfac, 1 of the surface's own Cl has gone to a new site, and that state's energy includes this, on which the methods can differ much.", "In the search for the surface with 2 hfac on its Ga atom and 2 Cl fewer, the learned potential met a form 1.79 eV below its own lowest, in which a ligand was no longer bonded to the reacting atom, and which DFT didn't calculate. That form was passed over, so the state may be metastable.", "With 2 hfac, the Ga atom has moved 4.2 Å from its site, and is already partly removed, with no bond left to the N of the crystal."], "states": {"about": "All of these are r²SCAN+rVV10's, unless a key names another method. An atom's number is its place in the cell, and a bonded neighbour is any atom within about 1.3 times the sum of the covalent radii. A slab's gap and edges are those of the whole thin slab at its k-points, surface states and underside included, so they aren't the material's own. Those points omit Γ, so they can overstate even the slab's gap, and serve only to compare states. The dipole is the whole cell's, and is positive where its positive end is on top. Numbers differ from state to state. Positions are those of the reacting atom, its ligands and their bonded neighbours, or of the atoms around a vacancy, with the vacuum along +z.", "each": [{"state": "the starting surface", "formula": "Ga₄₈N₄₈H₉Cl₉", "bonded_neighbours_Å": {"Ga90": "N74 1.95, N78 1.97, N81 1.98, Cl111 2.58, Cl107 2.64"}, "bonds_that_tie_it_to_the_surface_Å": {"Ga90": [1.95, 1.97, 1.98, 2.58, 2.64]}, "bader_charges_e": {"Ga90": 1.68}, "gap_eV": {"r²SCAN+rVV10": 3.03, "HSE06-D3(BJ)": 3.75}, "band_edges_from_the_vacuum_eV": {"r²SCAN+rVV10": {"highest_filled": -7.92, "lowest_empty": -4.89}, "HSE06-D3(BJ)": {"highest_filled": -8.5, "lowest_empty": -4.75}}, "dipole_e_Å": -2.03, "positions_Å": "N74 3.71 -0.10 14.73; N78 3.63 3.10 14.79; N81 6.39 1.68 14.70; Ga90 4.57 1.50 15.44; Cl107 2.76 0.96 17.29; Cl111 6.00 0.35 17.26"}, {"state": "the surface with 1 hfac on its Ga atom and 1 Cl fewer", "formula": "Ga₄₈C₅H₁₀N₄₈O₂Cl₈F₆", "other_starts_relaxed_by_dft_lie_higher_by_eV": [0.0, 0.12, 0.17], "bonded_neighbours_Å": {"Ga90": "O114 1.87, N74 1.93, N78 1.93, N81 1.94"}, "bonds_that_tie_it_to_the_surface_Å": {"Ga90": [1.93, 1.93, 1.94]}, "ligands'_bonds_to_metal_atoms_Å": ["hfac: O114–Ga90 1.87, O126–Ga88 1.88"], "rise_from_its_starting_place_Å": -0.08, "bader_charges_e": {"Ga90": 1.78, "O114": -1.27, "O126": -1.28, "sum over the ligands": -0.77}, "gap_eV": {"r²SCAN+rVV10": 2.14, "HSE06-D3(BJ)": 2.87}, "dipole_e_Å": -2.15}, {"state": "the surface with 2 hfac on its Ga atom and 2 Cl fewer", "formula": "Ga₄₈C₁₀H₁₁N₄₈O₄Cl₇F₁₂", "other_starts_relaxed_by_dft_lie_higher_by_eV": [0.0, 0.09, 0.09], "bonded_neighbours_Å": {"Ga90": "O139 1.95, O113 1.95, O127 1.95, O125 1.96, Cl109 2.39, Cl106 2.41"}, "bonds_that_tie_it_to_the_surface_Å": {"Ga90": [2.39, 2.41]}, "ligands'_bonds_to_metal_atoms_Å": ["hfac: O113–Ga90 1.95, O125–Ga90 1.96", "hfac: O127–Ga90 1.95, O139–Ga90 1.95"], "rise_from_its_starting_place_Å": 3.75, "bader_charges_e": {"Ga90": 1.98, "O113": -1.19, "O125": -1.2, "O127": -1.18, "O139": -1.21, "sum over the ligands": -1.39}, "gap_eV": {"r²SCAN+rVV10": 1.56, "HSE06-D3(BJ)": 2.49}, "band_edges_from_the_vacuum_eV": {"r²SCAN+rVV10": {"highest_filled": -5.93, "lowest_empty": -4.37}, "HSE06-D3(BJ)": {"highest_filled": -6.51, "lowest_empty": -4.02}}, "dipole_e_Å": -1.44, "positions_Å": "Ga90 3.71 3.23 19.19; Ga93 7.33 0.03 15.14; Cl106 1.96 2.69 17.61; Cl109 4.83 4.64 17.62; O113 4.79 1.70 18.67; C114 5.95 1.46 19.10; C115 6.44 0.06 18.72; F116 5.57 -0.84 19.14; F117 6.47 -0.03 17.33; F118 7.64 -0.23 19.16; C119 6.77 2.25 19.90; C120 6.27 3.41 20.49; C121 7.21 4.29 21.33; F122 8.43 3.75 21.45; F123 7.34 5.49 20.75; F124 6.71 4.46 22.56; O125 5.09 3.86 20.42; H126 7.78 1.94 20.10; O127 2.65 4.69 19.94; C128 1.54 4.53 20.52; C129 0.81 5.82 20.93; F130 1.55 6.90 20.73; F131 0.48 5.77 22.23; F132 -0.34 5.94 20.23; C133 0.93 3.33 20.87; C134 1.61 2.13 20.77; C135 0.94 0.82 21.22; F136 -0.33 1.02 21.59; F137 0.95 -0.05 20.21; F138 1.60 0.29 22.25; O139 2.80 1.96 20.35; H140 -0.06 3.35 21.30"}, {"state": "Hhfac", "formula": "C₅H₂O₂F₆", "bonded_neighbours_Å": {"H1": "O14 1.01"}, "bader_charges_e": {"H1": 0.65, "O14": -1.16}}, {"state": "HCl", "formula": "HCl", "bonded_neighbours_Å": {"H1": "Cl2 1.28"}, "bader_charges_e": {"H1": 0.29, "Cl2": -0.29}}]}, "notes_on_the_results": {"doubts": ["In the surface with 2 hfac on its Ga atom and 2 Cl fewer the ligands come within 2.5 Å of their periodic images, so its energy is that of a crowded layer."]}, "run_times": ["r²SCAN+rVV10 relaxation in our DFT code, with the learned potential PET-MAD choosing the steps, 9 runs (114 to 140 atoms): 104 to 838 s each on 16 vCPUs (AMD EPYC, Intel Xeon).", "r²SCAN+rVV10 single point in our DFT code, with a search for lower electronic states, 9 runs (114 to 140 atoms): 192 to 351 s each on 16 vCPUs (AMD EPYC, Intel Xeon).", "search for low forms with the learned potential PET-MAD and D3(BJ), 4 runs (114 to 140 atoms): 1,699 to 4,195 s each on 16 vCPUs (AMD EPYC).", "rev-vdW-DF2 single point in our DFT code, with a search for lower electronic states, 3 runs (114 to 140 atoms): 103 to 628 s each on 16 vCPUs (AMD EPYC, Intel Xeon).", "RPBE single point in our DFT code, with a search for lower electronic states, 3 runs (114 to 140 atoms): 128 to 249 s each on 16 vCPUs (AMD EPYC, Intel Xeon).", "HSE06-D3(BJ) single point in our DFT code, with a search for lower electronic states, 3 runs (114 to 140 atoms): 27 to 32 s each on one H100.", "ωB97M-V single point in our DFT code, with a search for lower electronic states, 3 runs (114 to 140 atoms): 76 to 82 s each on one H100.", "search for a molecule's low forms with the learned potential OrbMol-v2, 2 runs (2 to 15 atoms): 9 to 82 s each on 8 vCPUs (AMD EPYC).", "r²SCAN+rVV10 relaxation of a molecule in our DFT code, with the learned potential OrbMol-v2 choosing the steps, 2 runs (2 to 15 atoms): 13 to 27 s each on 16 vCPUs (AMD EPYC).", "r²SCAN+rVV10 single point of a molecule in our DFT code, with a search for lower electronic states (15 atoms): 29 s on 16 vCPUs (AMD EPYC).", "rev-vdW-DF2 single point of a molecule in our DFT code, with a search for lower electronic states (15 atoms): 20 s on 16 vCPUs (AMD EPYC).", "RPBE single point of a molecule in our DFT code, with a search for lower electronic states (15 atoms): 13 s on 16 vCPUs (AMD EPYC).", "HSE06-D3(BJ) single point of a molecule in our DFT code, with a search for lower electronic states (15 atoms): 19 s on one H200.", "ωB97M-V single point of a molecule in our DFT code, with a search for lower electronic states (15 atoms): 22 s on one H200.", "r²SCAN+rVV10 single point of a molecule in our DFT code, with a search for lower electronic states (2 atoms): 37 s on 8 vCPUs (AMD EPYC).", "rev-vdW-DF2 single point of a molecule in our DFT code, with a search for lower electronic states (2 atoms): 21 s on 8 vCPUs (AMD EPYC).", "RPBE single point of a molecule in our DFT code, with a search for lower electronic states (2 atoms): 9 s on 8 vCPUs (AMD EPYC).", "HSE06-D3(BJ) single point of a molecule in our DFT code, with a search for lower electronic states (2 atoms): 17 s on 8 vCPUs (AMD EPYC).", "ωB97M-V single point of a molecule in our DFT code, with a search for lower electronic states (2 atoms): 60 s on 8 vCPUs (AMD EPYC)."]}